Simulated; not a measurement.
{"formula": "Mo2Fe6P3", "space_group": "Pmmn", "property": "plasma frequency and Fermi velocity", "method": {"name": "r²SCAN", "program": "The DFT code and BoltzTraP2 26.3.1", "known_error": "In our tests on 28 metals, its plasma frequencies missed the measured ones by 13% in the median and were mostly too high, most of all in the magnets Fe and FeSn, at 1.7 and 2.6 times the measured."}, "notes": ["BoltzTraP2 interpolated the bands from 928 irreducible k-points. The sums over the Fermi surface are at 300 K, without spin–orbit coupling. The plasma frequency is Drude's, unscreened. All electrons are taken to have one mean free path λ, which isn't calculated. Correlations that make electrons heavier are left out.", "These are the figures of the magnetic order that is given, and can change much with that order.", "The remaining notes are on the crystal's structure and ground state.", "r²SCAN puts the magnetic metals Cr, Fe and Co too low in energy beside many of their compounds, so one that has been made can seem unstable, most of all where that element is among its competing phases.", "r²SCAN can give a metal moments that are too large, or that the real one lacks, and can choose the wrong order."], "caution": "The crystal's structure or ground state is in some doubt; see the notes after the results.", "structure": {"origin_choice": 2, "cell": {"a": 3.333, "b": 13.343, "c": 5.961}, "sites": [["Mo", "4e", 0.25, 0.0763, 0.1152], ["Fe", "2a", 0.25, 0.25, 0.7199], ["Fe", "2b", 0.25, 0.75, 0.9382], ["Fe", "4e", 0.25, 0.0412, 0.6259], ["Fe", "4e", 0.25, 0.6526, 0.5499], ["P", "2a", 0.25, 0.25, 0.2955], ["P", "4e", 0.25, 0.6185, 0.1679]], "relaxed_in": "r²SCAN", "starting_structure": "a guess, made by putting other elements into another crystal's structure, and relaxing or resizing it with learned potentials"}, "values": {"plasma_frequency_eV": 2.08, "rms_fermi_velocity_1e5_m_per_s": 1.86, "resistivity_times_mean_free_path_1e-16_ohm_m2": 23.9, "lowest_plasma_frequency_eV": 1.8, "highest_plasma_frequency_eV": 2.39, "resistivity_times_mean_free_path_along_best_axis_1e-16_ohm_m2": 17.4, "resistivity_times_mean_free_path_along_worst_axis_1e-16_ohm_m2": 33.3, "spin_polarisation_of_current_percent": -5}, "ground_state": {"method": "r²SCAN", "program": "dft", "energy_above_hull_meV_per_atom": 62, "magnetic_order": "ferromagnetic", "kind_of_order_is_decided_in_this_method": false}, "notes_on_the_results": {"notes": ["The plasma frequency is 2.39 eV along a, 2.02 along b and 1.80 along c, with a root mean square of 2.08.", "The resistivity times λ is 17.4 × 10⁻¹⁶ Ω m² along a, 26.2 along b and 33.3 along c, with a harmonic mean of 23.9.", "The mean plasma frequency is 1.44 eV for the majority spin and 1.51 eV for the minority spin, which add in squares. In these sums the two spins have 0.22 and 0.36 states per eV and atom, with root-mean-square velocities of 2.07 and 1.72 × 10⁵ m/s. With one relaxation time, the current's spin polarisation is 5%, in favour of the minority spin.", "The remaining notes are on the crystal's structure and ground state.", "The magnetic order is undecided, since the lowest states are too close to rank with confidence."]}, "run_times": {"this_property": ["r²SCAN single point with band energies, 14 runs (22 atoms, 360 k-points, spin-polarised): from 39 s (bands at 232 k-points) to 2.4 min (bands at 160 k-points) on 16 vCPUs, summing to 19 min.", "BoltzTraP2, band interpolation and Boltzmann transport, 4 runs (22 atoms): from 5 s (23 bands, 64 irreducible k-points) to 14 s (24 bands, 928 irreducible k-points) on 4 vCPUs (AMD EPYC), summing to 32 s.", "Together these used 5.0 vCPU-hours."]}}